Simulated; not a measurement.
{"formula": "SrPu4O12", "space_group": "C2/m", "property": "band gap", "method": {"name": "HSE06, without phonons or spin–orbit coupling", "program": "dft", "known_error": "We have no test on such magnets, and in our tests on four magnetic dioxides of actinides HSE06 missed the measured gap by 0.3 eV on average."}, "notes": ["Whether the gap is direct is judged in the zone of the magnetic cell, which is twice as large as the crystal's primitive cell and folds its bands.", "Spin–orbit coupling, which is left out, splits a partly filled f shell, and may change this gap markedly.", "The remaining notes are on the crystal's structure and ground state.", "A partly filled 5f shell has several states in r²SCAN, and a calculation can end in one that is up to 0.1 eV per atom above the lowest, with another gap and another ranking of the magnetic orders. An order of the 5f electrons can distort a crystal far more here than it really does: in our tests it strained a cubic one by 3.5%.", "r²SCAN puts the filled 5f levels of plutonium too high and the empty ones too low, so the real gap may be much wider than r²SCAN's, as it was by 1.5 to 2 eV in our tests of three dioxides.", "r²SCAN can choose the wrong magnetic order, or give one to a crystal that really has none."], "caution": "The crystal's structure or ground state is in some doubt; see the notes after the results.", "values": {"band_gap_eV": 2.01, "gap_type": "direct", "least_direct_gap_eV": 2.01, "band_gap_with_spin_orbit_eV": null}, "structure": {"cell": {"a": 11.615, "b": 8.303, "c": 8.3, "beta": 134.15}, "sites": [["Sr", "2a", 0, 0, 0], ["Pu", "4e", 0.25, 0.25, 0], ["Pu", "4f", 0.25, 0.25, 0.5], ["O", "4i", 0.2326, 0, 0.4333], ["O", "4i", 0.2442, 0, 0.0496], ["O", "8j", 0.0196, 0.2459, 0.8189], ["O", "8j", 0.2178, 0.2121, 0.6847]], "relaxed_in": "r²SCAN", "starting_structure": "a calculated one from the Alexandria database"}, "ground_state": {"method": "r²SCAN", "program": "dft", "energy_above_hull_meV_per_atom": 121, "band_gap_eV": 0.42, "band_gap_with_spin_orbit_eV": 0.41, "magnetic_order": "antiferromagnetic", "kind_of_order_is_decided_in_this_method": false}, "notes_on_the_results": {"notes": ["HSE06 with spin–orbit coupling isn't set up here for magnets. The change that the coupling makes in r²SCAN would leave a gap of 2.00 eV, but what it does to this partly filled shell there needn't hold in HSE06.", "The remaining notes are on the crystal's structure and ground state.", "The crystal's relaxation began in space group I4/mmm with 17 atoms in the primitive cell, and didn't keep that symmetry.", "The ground state's moments on plutonium are the spins alone, without the orbital moments that spin–orbit coupling brings. The real moments on plutonium, and their order, may be quite different, or they may vanish.", "Against the structure on which the magnetic orders were first compared, the lowest one's relaxation strains the crystal by up to 1.4% and shifts atoms by up to 0.28 Å.", "The ground state's band edges weren't searched for again with spin–orbit coupling, so its gap with that may be too wide.", "Its orders lie further apart than couplings of spins could put them, mostly by their fillings of the 5f orbitals, so the order is in doubt."]}, "run_times": {"this_property": ["HSE06 single point with band energies, 2 runs (34 atoms, 16 k-points, bands at 3 k-points, spin-polarised): 20 to 25 min each on 32 vCPUs (Intel Xeon).", "PBEsol+U single point, 2 runs (34 atoms, 4 k-points, spin-polarised): 46 s to 1.8 min each on 4 vCPUs (Intel Xeon).", "PBEsol+U search for the lowest filling of the orbitals (34 atoms, 4 k-points, spin-polarised, light settings): 4.2 min on 4 vCPUs (Intel Xeon).", "Together these used 25 vCPU-hours."]}}